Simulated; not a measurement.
{"formula": "YbRhF6", "space_group": "Fm-3m", "property": "effective masses", "method": {"name": "r²SCAN without spin–orbit coupling or phonons, as the bare bands' conductivity masses, averaged over each edge's carriers at 300 K", "program": "The DFT code and BoltzTraP2 26.3.1"}, "notes": ["The distance to the next band is the least at one k-point, among the states within 0.1 eV of the edge.", "The masses are averaged over magnetic domains.", "A density-of-states mass is that of one band with both spins which would hold as many carriers.", "Spin–orbit coupling on its heavy atoms can change the masses markedly.", "The moments are held in their order, which a real crystal may have lost at 300 K. Another order, even of nearly the same energy, can halve or double a heavy mass.", "The remaining notes are on the crystal's structure and ground state.", "r²SCAN binds trivalent Yb too weakly, by about 0.6 eV for each Yb atom beyond its usual error, and divalent YbCl₂ by 0.4, in our tests against measurement. It also puts Yb's filled 4f levels too high, which narrows the gap of a compound of divalent Yb or closes it.", "Beside the open 4f shell of trivalent Ce, Eu or Yb, the gap in r²SCAN usually opens at the 4f levels, and was 4 to 8 times too narrow in our tests on five oxides.", "r²SCAN can choose the wrong magnetic order, or give one to a crystal that really has none."], "caution": "Some of these results are doubtful; see the notes after them.", "structure": {"cell": {"a": 8.203}, "sites": [["Yb", "4a", 0, 0, 0], ["Rh", "4b", 0.5, 0.5, 0.5], ["F", "24e", 0.2602, 0, 0]], "relaxed_in": "r²SCAN", "starting_structure": "a calculated one from the Open Quantum Materials Database"}, "values": {"electron_mass_mₑ": 40, "electron_density_of_states_mass_mₑ": 22, "effective_density_of_conduction_states_at_300_K_per_cm3": 2.7e+21, "conduction_bottom_at": "L", "distance_to_the_next_conduction_band_of_its_spin_eV": 2.19, "distance_to_the_conduction_bottom_of_the_other_spin_eV": 2.22, "hole_mass_mₑ": 10, "hole_density_of_states_mass_mₑ": 21, "effective_density_of_valence_states_at_300_K_per_cm3": 2.4e+21, "valence_top_at": "X", "distance_to_the_next_valence_band_of_its_spin_eV": 0.0, "distance_to_the_valence_top_of_the_other_spin_eV": 0.04}, "ground_state": {"method": "r²SCAN", "program": "dft", "energy_above_hull_meV_per_atom": 67, "magnetic_order": "ferromagnetic", "kind_of_order_is_decided_in_this_method": false}, "notes_on_the_results": {"notes": ["Two bands of one spin meet at the valence top, to within 5 meV.", "The gap of these bands, 0.25 eV, is well under HSE06's, 3.92, so their edges may be other states than the real ones, or have other shapes.", "The remaining notes are on the crystal's structure and ground state.", "Another structure of this formula, one built by analogy with a form of CaRhF₆, in space group R-3, lies 19 meV per atom below the crystal.", "The magnetic order is undecided, since the lowest states are too close to rank with confidence.", "A distortion to a lower symmetry strains the crystal by up to 0.5%, which is averaged out in the structure that is given."], "on_the_method": {"known_error": "We have no test on magnets or on bands as narrow as its electrons' and holes', whose masses depend strongly on the functional, and whose real carriers often hop as small polarons."}}, "run_times": {"this_property": ["r²SCAN single point with band energies, 2 runs (8 atoms, 7×7×7 k-mesh, spin-polarised): 11 s (bands at 1 k-point) and 16 s (bands at 44 k-points) on 4 vCPUs (Intel Xeon).", "r²SCAN single point with band energies, 4 runs (8 atoms, 7×7×7 k-mesh, spin-polarised): from 10 s to 38 s (both of those: bands at 320 k-points) on 16 vCPUs, summing to 75 s.", "BoltzTraP2, band interpolation and Boltzmann transport (8 atoms, 7 bands, 414 irreducible k-points): 10 s on 4 vCPUs (Intel Xeon).", "Together these used 22 vCPU-minutes."]}}